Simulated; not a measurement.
{"formula": "NiGa2O4", "space_group": "Imma", "property": "electric field gradients and quadrupole couplings", "method": {"name": "r²SCAN+U (U = 2.4 eV on Ni)", "program": "our DFT code", "known_error": "In our tests on 74 crystals, none a known magnet or with a U, 83 quadrupole couplings lay typically 10% from the measured ones, but small ones can be far off, and in four salts with nearly degenerate d orbitals Fe's Mössbauer splittings were mostly 1.6 to 3 times too large."}, "notes": ["The gradients are for atoms at rest. Vzz is the tensor's principal value of largest size. A coupling is the size of eQVzz/h, for the isotope's tabulated quadrupole moment Q (Stone, IAEA, INDC(NDS)-0833, 2021). A site's number counts its element's sites in the structure's order.", "The gradient at Ni is less sure than the known error says. In our repeats of gradients over 0.3 × 10²¹ V/m² that passed our other checks, our DFT code's and VASP's sizes differed by over a quarter at 17 of 48 sites of Ni and 12 of 44 of Ir, against 4% of all others.", "The gradients are those of the magnetic state, whose order, uneven filling of the orbitals or slight distortion can give a site a gradient or an asymmetry that the structure's symmetry forbids. Where it makes a site's atoms differ, the largest is given. An NQR line leaves out the hyperfine field of that order, which would split it.", "The remaining notes are on the crystal's structure and ground state.", "In our tests on oxides of divalent Mn or Ni, the gap in r²SCAN with a U was mostly too narrow, by up to 1.8 eV.", "r²SCAN+U can choose the wrong magnetic order, or give one to a crystal that really has none."], "caution": "The crystal's structure or ground state is in some doubt; see the notes after the results.", "values": {"sites": {"Ni": {"Vzz_1e21_V_per_m2": 1.49, "asymmetry": 0.06, "isotope": "61Ni", "quadrupole_coupling_size_MHz": 5.85, "highest_NQR_line_MHz": 2.93}, "Ga1": {"Vzz_1e21_V_per_m2": -3.6, "asymmetry": 0.11, "Vzz_axis": "at 12° to its shortest bond (to O)", "isotope": "69Ga", "quadrupole_coupling_size_MHz": 14.9, "highest_NQR_line_MHz": 7.45}, "Ga2": {"Vzz_1e21_V_per_m2": 1.29, "asymmetry": 0.58, "Vzz_axis": "along a", "isotope": "69Ga", "quadrupole_coupling_size_MHz": 5.35, "highest_NQR_line_MHz": 2.82}, "O1": {"Vzz_1e21_V_per_m2": 6.91, "asymmetry": 0.42, "isotope": "17O", "quadrupole_coupling_size_MHz": 4.28, "highest_NQR_line_MHz": 1.24}, "O2": {"Vzz_1e21_V_per_m2": 6.08, "asymmetry": 0.55, "isotope": "17O", "quadrupole_coupling_size_MHz": 3.77, "highest_NQR_line_MHz": 1.07}}}, "structure": {"cell": {"a": 5.79, "b": 5.909, "c": 8.256}, "sites": [["Ni", "4c", 0.25, 0.25, 0.25], ["Ga", "4a", 0, 0, 0], ["Ga", "4e", 0, 0.25, 0.6328], ["O", "8h", 0, 0.0066, 0.2369], ["O", "8i", 0.2352, 0.25, 0.0005]], "relaxed_in": "r²SCAN+U (U = 2.4 eV on Ni)", "starting_structure": "a calculated one from the Materials Project"}, "ground_state": {"method": "r²SCAN+U", "program": "our DFT code", "energy_above_hull_meV_per_atom": 6, "magnetic_order": "antiferromagnetic"}, "notes_on_the_results": {"notes": ["By Löwdin's projections, Ga1's p orbital along the axis of Vzz holds 0.45 electrons, and the two across it 0.44 each on average; Ga2's p orbital along the axis of Vzz holds 0.42 electrons, and the two across it 0.42 each on average. These counts move charge from anions to cations, so they compare only between sites with like neighbours, and to about 0.03 electron. In our tests an imbalance of under 0.2 electron followed the gradient poorly.", "The remaining notes are on the crystal's structure and ground state.", "The crystal lies 6 meV per atom above another structure of this formula, one from OQMD in space group P4_122."]}, "run_times": {"this_property": ["Our DFT code, r²SCAN+U single point with electric field gradients (28 atoms, 150 k-points, spin-polarised): 34 s on 16 vCPUs (AMD EPYC).", "Our DFT code, r²SCAN+U single point (28 atoms, 150 k-points, spin-polarised): 57 s on 16 vCPUs (Intel Xeon).", "Together these used 24 vCPU-minutes."]}}